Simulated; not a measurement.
{"formula": "K3SbS4", "space_group": "I-43m", "property": "relaxed structure and formation energy", "method": {"name": "r²SCAN+rVV10", "program": "dft", "known_error": "On compounds with a large volume per atom in our tests, it missed measured formation enthalpies by 0.06 eV per atom and volumes by 1.7% on average. Its competing phases and elements may have used any of our builds. Put on one zero, their energies agreed within 0.13 meV per atom in nine of ten, but about one magnetic run in fifty ended in another state."}, "notes": ["A learned potential took the relaxation's first steps, and DFT finished it. No distortion of lower symmetry was looked for, except any that an order of spins or orbitals brings, so the crystal may be unstable against one.", "The values with spin–orbit coupling rest on a further run, with no atom moved. All the others leave it out.", "The hull is built from a list of measured and predicted phases of these elements, in the same method. Most of those were relaxed by a learned potential and then loosely by DFT, which in a few left the potential's cell as it was.", "The formation energy is relative to bcc K, rhombohedral Sb and orthorhombic S₈.", "A real form can lie above another if it is made at high pressure or temperature. DFT can also misrank two forms, as r²SCAN puts rutile above anatase, and hcp Co above bcc.", "The gap in r²SCAN+rVV10 is typically 20 to 30% too narrow, by our tests."], "caution": "Some of these results are doubtful; see the notes after them.", "structure": {"cell": {"a": 7.654}, "sites": [["K", "6b", 0, 0.5, 0.5], ["Sb", "2a", 0, 0, 0], ["S", "8c", 0.1779, 0.1779, 0.1779]], "relaxed_in": "r²SCAN+rVV10", "before_relaxation": {"source": "a calculated one from the Materials Project", "space_group": "I-43m", "cell": {"a": 7.756}, "sites": [["K", "6b", 0, 0.5, 0.5], ["Sb", "2a", 0, 0, 0], ["S", "8c", 0.1756, 0.1756, 0.1756]]}}, "values": {"formation_energy_eV_per_atom": -1.073, "energy_above_hull_meV_per_atom": 6, "cohesive_energy_eV_per_atom": 3.31, "band_gap_eV": 2.63, "gap_is_direct": false, "least_direct_gap_eV": 2.67, "density_g_per_cm3": 2.72, "volume_Å3_per_atom": 28.02, "magnetic_order": "none", "formation_energy_with_spin_orbit_eV_per_atom": -1.071, "band_gap_with_spin_orbit_eV": 2.62, "least_direct_gap_with_spin_orbit_eV": 2.66, "dimensions_of_bonding": 3, "is_polar": false, "nearest_neighbours_Å": {"Sb–S": 2.36, "K–S": 3.13}, "neighbours": {"K": "8 S (4 at 3.13 and 4 at 3.74 Å) [KS₈ triangular dodecahedron]", "Sb": "4 S at 2.36 Å [SbS₄ tetrahedron]", "S": "1 Sb at 2.36 Å and 6 K (3 at 3.13 and 3 at 3.74 Å)"}, "shortest_distances_of_other_pairs_Å": {"K–K": 3.83, "K–Sb": 3.83}, "lowest_mixture_of_other_formulas": [{"formula": "K3SbS3", "space_group": "P2_13", "share_of_atoms": 0.656, "formation_energy_eV_per_atom": -1.173, "structure_is_from": "the Materials Project"}, {"formula": "K2S5", "space_group": "P2_12_12_1", "share_of_atoms": 0.219, "formation_energy_eV_per_atom": -0.723, "structure_is_from": "the Materials Project"}, {"formula": "KSbS2", "space_group": "C2/c", "share_of_atoms": 0.125, "formation_energy_eV_per_atom": -0.869, "structure_is_from": "the Materials Project"}], "energy_above_that_mixture_meV_per_atom": -37}, "measured": ["Measured on K3SbS4 (Cmc21): volume 29.12 Å³/atom (diffraction)."], "notes_on_the_results": {"notes": ["In a separate calculation of its elastic constants at 0 K, a strain lowered the structure's energy, so it came out mechanically unstable. These values are for it undistorted.", "The crystal lies 6 meV per atom above another structure of this formula, a measured one (COD 8103946) in space group Cmc2_1. That structure has a formation energy of −1.079 eV per atom and 28.4 Å³ per atom, and is listed with 16 atoms in its primitive cell. On its own mesh of k-points, that structure's gap is 2.7 eV in r²SCAN+rVV10.", "The relaxed crystal is itself among the listed phases, one from the Materials Project, and the Materials Project or the COD lists a sample in its space group.", "No moments survive from a start with parallel spins.", "The band gap is indirect, from H to Γ. The least direct gap lies at H."]}, "run_times": {"relaxation_and_ground_state": ["r²SCAN+rVV10 single point, 3 runs (8 atoms): from 6 s (3×3×3 k-mesh) to 10 s (4×4×4 k-mesh, spin-polarised) on 4 vCPUs (AMD EPYC), summing to 25 s.", "r²SCAN+rVV10 relaxation (8 atoms, 4×4×4 k-mesh, 4 steps): 10 s on 4 vCPUs (AMD EPYC).", "r²SCAN+rVV10 single point with band energies, 3 runs (8 atoms, 4×4×4 k-mesh): from 8 s (bands at 12 k-points) to 10 s (bands at 32 k-points) on 4 vCPUs (AMD EPYC), summing to 26 s.", "r²SCAN+rVV10+SOC single point with band energies (8 atoms, 3×3×3 k-mesh, bands at 6 k-points): 9 s on 4 vCPUs (AMD EPYC).", "Together these used 4.7 vCPU-minutes."]}}